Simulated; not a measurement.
{"material": "amorphous La₀.₈Y₀.₂O₁.₅ on InGaSb₂", "family": "amorphous insulators on silicon, germanium and other cubic channels", "design": {"channel": "InGaSb2", "host": "La", "guest": "Y", "share": 0.2, "nitrogen": 0}, "what": "one cell of amorphous La₀.₈Y₀.₂O₁.₅", "formula": "La29Y7O54", "method": "Quenched from the melt with the learned potential PET-MAD, which also gave the vibrations, and relaxed with its cell in r²SCAN (our DFT code). The gap with vibrations is from one snapshot, so its difference from the gap at rest is noisy. A gap is at Γ. It passes over one filled level for every 20 anions, and up to as many empty ones that are spread over fewer than ten atoms. The optical permittivity is from r²SCAN in VASP.", "check_against_measurements": {"summary": "This method failed its check, against internal photoemission from one group on 12 channels and photoemission from seven groups on silicon. Between channels, a change in the insulator's conduction edge over the channel's valence edge was 0.68 eV off (root mean square), where 0.5 was allowed and predicting no change gives 0.70. A change of insulator was 0.69 eV off for electrons, against 0.64, and 0.87 for holes, against 0.92. Without silica, both were about twice as far off as predicting no change. Against internal photoemission, the conduction edges of insulators other than silica lay 0.5 eV too low on silicon, on average, and 0.5 eV too high on germanium. Barriers for holes were 0.7 eV too high on average, and Al₂O₃'s and HfO₂'s on silicon 0.9 to 2.3 eV too high. Nine of the alloy channels weren't compared, SiGe among them. The channel's gap, which the barrier for electrons subtracts, is unchecked, as are the density, the permittivity and the bonds.", "properties": {}}, "caveats": ["By our own rule, a cell is partly crystallised if its cations' strongest Bragg peak is over half a perfect crystal's. Glassy ones have 0.15 to 0.4 of it, and some lie between.", "The hybrid's gaps of these glasses can miss those of real films by about 2 eV either way. Silica's is 9.9 eV against a measured 8.9 (Afanas'ev and Stesmans, 2000)."], "quench_ps": 13.8, "partly_crystallised": true, "density_g_cm3": 5.969, "optical_permittivity_zz": 4.155, "gap_ev": {"r2scan": 3.862, "hse06": 4.878, "dielectric_dependent_pbe0": 5.532, "dielectric_dependent_pbe0_with_vibrations": 5.248}, "cations": {"La": {"anions_around": 6.31, "median_bond_angstrom": 2.462}, "Y": {"anions_around": 5.714, "median_bond_angstrom": 2.223}}, "largest_force_left_ev_angstrom": 0.036, "structure_from_learned_potential": {"lattice_angstrom": [[11.503, 0.0, 0.0], [0.0, 11.503, 0.0], [0.0, 0.0, 11.503]], "sites_fractional": [["La", 0.6856, 0.0187, 0.9296], ["La", 0.9805, 0.1491, 0.987], ["O", 0.7929, 0.4703, 0.8278], ["O", 0.2571, 0.2518, 0.9954], ["La", 0.1757, 0.6778, 0.7001], ["O", 0.0952, 0.7672, 0.2184], ["La", 0.4722, 0.1184, 0.703], ["O", 0.7952, 0.1047, 0.4395], ["La", 0.2723, 0.6477, 0.2849], ["Y", 0.1808, 0.3392, 0.1397], ["O", 0.4132, 0.5714, 0.4077], ["O", 0.003, 0.394, 0.3237], ["La", 0.2351, 0.2942, 0.7993], ["Y", 0.7707, 0.7375, 0.3148], ["O", 0.9964, 0.5626, 0.6806], ["O", 0.7895, 0.2152, 0.9333], ["O", 0.0829, 0.8489, 0.624], ["La", 0.4433, 0.1756, 0.0914], ["O", 0.6684, 0.582, 0.3647], ["O", 0.8944, 0.0312, 0.6888], ["Y", 0.9878, 0.8392, 0.065], ["O", 0.5469, 0.5566, 0.8882], ["O", 0.1975, 0.5012, 0.8409], ["O", 0.8522, 0.8641, 0.2025], ["O", 0.3526, 0.9835, 0.0738], ["O", 0.6001, 0.0337, 0.1163], ["O", 0.6078, 0.8427, 0.3207], ["O", 0.592, 0.5994, 0.6143], ["Y", 0.6606, 0.2485, 0.4822], ["O", 0.1055, 0.992, 0.0559], ["La", 0.724, 0.6307, 0.97], ["La", 0.027, 0.7945, 0.4287], ["Y", 0.544, 0.6924, 0.4559], ["La", 0.7192, 0.9588, 0.5783], ["O", 0.033, 0.228, 0.5494], ["La", 0.9775, 0.1831, 0.3569], ["O", 0.8898, 0.9578, 0.9424], ["O", 0.6324, 0.8082, 0.9819], ["O", 0.5689, 0.0839, 0.5119], ["Y", 0.7794, 0.3169, 0.1089], ["O", 0.366, 0.653, 0.6991], ["La", 0.5286, 0.4521, 0.2534], ["La", 0.6101, 0.3439, 0.8594], ["O", 0.5256, 0.1537, 0.8999], ["O", 0.4427, 0.6259, 0.1508], ["O", 0.0989, 0.8017, 0.8744], ["La", 0.9971, 0.4797, 0.8818], ["La", 0.4342, 0.9583, 0.4306], ["O", 0.7104, 0.3094, 0.2962], ["O", 0.4322, 0.3255, 0.7463], ["O", 0.3922, 0.0967, 0.2882], ["O", 0.2565, 0.0844, 0.7715], ["O", 0.0786, 0.9963, 0.4033], ["O", 0.2433, 0.3795, 0.5672], ["O", 0.3798, 0.7736, 0.9306], ["La", 0.9289, 0.8484, 0.7749], ["O", 0.9311, 0.6592, 0.0014], ["O", 0.5299, 0.8405, 0.5713], ["La", 0.2502, 0.9351, 0.9125], ["La", 0.1272, 0.0497, 0.6028], ["Y", 0.8142, 0.4577, 0.3561], ["La", 0.3573, 0.5795, 0.9647], ["O", 0.8187, 0.8023, 0.4874], ["O", 0.9912, 0.3634, 0.0612], ["O", 0.1552, 0.6384, 0.4772], ["O", 0.6039, 0.9648, 0.7557], ["O", 0.1947, 0.5313, 0.124], ["O", 0.9204, 0.6217, 0.3564], ["La", 0.21, 0.9901, 0.2299], ["O", 0.8724, 0.1509, 0.168], ["La", 0.5354, 0.7542, 0.7662], ["O", 0.0263, 0.2799, 0.8192], ["La", 0.8724, 0.2343, 0.6911], ["O", 0.7911, 0.5086, 0.1549], ["O", 0.1587, 0.1932, 0.2617], ["O", 0.4981, 0.3421, 0.4484], ["O", 0.3604, 0.3453, 0.2204], ["La", 0.7861, 0.5713, 0.6491], ["La", 0.3203, 0.2492, 0.402], ["La", 0.4879, 0.8371, 0.1219], ["La", 0.0684, 0.4523, 0.5147], ["O", 0.5906, 0.3422, 0.0702], ["La", 0.7368, 0.0246, 0.2552], ["O", 0.7596, 0.7277, 0.7751], ["O", 0.3422, 0.8333, 0.2941], ["O", 0.818, 0.3862, 0.5334], ["O", 0.6663, 0.2337, 0.6798], ["La", 0.4211, 0.475, 0.6031], ["O", 0.3146, 0.0863, 0.5339], ["La", 0.9973, 0.5637, 0.1729]]}, "structure_after_r2scan": {"lattice_angstrom": [[11.854, -0.024, 0.04], [-0.024, 11.295, 0.13], [0.04, 0.13, 11.46]], "sites_fractional": [["La", 0.69, 0.0176, 0.9265], ["La", 0.9766, 0.1537, 0.9888], ["O", 0.7912, 0.4749, 0.8274], ["O", 0.2721, 0.2594, 0.989], ["La", 0.1739, 0.6746, 0.6954], ["O", 0.099, 0.7722, 0.2256], ["La", 0.4744, 0.1173, 0.7048], ["O", 0.797, 0.1086, 0.4502], ["La", 0.2731, 0.648, 0.2887], ["Y", 0.1905, 0.3398, 0.1315], ["O", 0.4194, 0.5791, 0.4091], ["O", 0.9961, 0.3922, 0.328], ["La", 0.2332, 0.2951, 0.7935], ["Y", 0.7685, 0.7391, 0.311], ["O", 0.9928, 0.5634, 0.6776], ["O", 0.7911, 0.217, 0.9314], ["O", 0.069, 0.8479, 0.6193], ["La", 0.4472, 0.1779, 0.0862], ["O", 0.6687, 0.5778, 0.3527], ["O", 0.8689, 0.0218, 0.7036], ["Y", 0.9808, 0.8519, 0.0883], ["O", 0.5458, 0.5603, 0.8912], ["O", 0.1886, 0.4985, 0.8408], ["O", 0.8647, 0.8839, 0.2338], ["O", 0.3543, 0.9858, 0.0738], ["O", 0.6057, 0.042, 0.1152], ["O", 0.6112, 0.8474, 0.3205], ["O", 0.5925, 0.5887, 0.617], ["Y", 0.6575, 0.252, 0.4849], ["O", 0.1061, 0.9961, 0.0577], ["La", 0.7282, 0.6286, 0.9699], ["La", 0.019, 0.7921, 0.4253], ["Y", 0.5556, 0.6898, 0.457], ["La", 0.716, 0.9499, 0.5846], ["O", 0.0304, 0.2197, 0.5476], ["La", 0.9796, 0.1757, 0.3531], ["O", 0.8922, 0.9596, 0.9529], ["O", 0.6447, 0.8071, 0.9989], ["O", 0.5725, 0.0817, 0.5096], ["Y", 0.7677, 0.3128, 0.1051], ["O", 0.3623, 0.6462, 0.7122], ["La", 0.5265, 0.4547, 0.2499], ["La", 0.6081, 0.3507, 0.8518], ["O", 0.532, 0.1546, 0.8968], ["O", 0.4394, 0.6258, 0.1479], ["O", 0.1157, 0.7945, 0.8591], ["La", 0.9929, 0.4752, 0.876], ["La", 0.4395, 0.9576, 0.4282], ["O", 0.7046, 0.3053, 0.2944], ["O", 0.4294, 0.3259, 0.7456], ["O", 0.3959, 0.1004, 0.2859], ["O", 0.2584, 0.0807, 0.769], ["O", 0.0836, 0.9939, 0.4022], ["O", 0.2397, 0.3776, 0.5686], ["O", 0.3888, 0.7784, 0.9329], ["La", 0.9335, 0.842, 0.7902], ["O", 0.9286, 0.6792, 0.0072], ["O", 0.5265, 0.8344, 0.5719], ["La", 0.2503, 0.9339, 0.9165], ["La", 0.1341, 0.0451, 0.5988], ["Y", 0.8138, 0.4537, 0.3492], ["La", 0.3565, 0.5805, 0.9615], ["O", 0.795, 0.7765, 0.4949], ["O", 0.0088, 0.3624, 0.0569], ["O", 0.1502, 0.6356, 0.4705], ["O", 0.5969, 0.9605, 0.7583], ["O", 0.1953, 0.5351, 0.1291], ["O", 0.9144, 0.623, 0.3445], ["La", 0.2156, 0.9913, 0.2308], ["O", 0.8693, 0.1549, 0.1702], ["La", 0.5325, 0.7481, 0.7677], ["O", 0.0236, 0.278, 0.8123], ["La", 0.8676, 0.2268, 0.6865], ["O", 0.8006, 0.4999, 0.1447], ["O", 0.1624, 0.1973, 0.2623], ["O", 0.4957, 0.3403, 0.4486], ["O", 0.3615, 0.3513, 0.2173], ["La", 0.7876, 0.5812, 0.6418], ["La", 0.3218, 0.2495, 0.3987], ["La", 0.4891, 0.8374, 0.1205], ["La", 0.063, 0.4438, 0.5163], ["O", 0.5901, 0.3468, 0.0664], ["La", 0.7274, 0.0369, 0.2651], ["O", 0.7604, 0.7351, 0.774], ["O", 0.3456, 0.835, 0.2924], ["O", 0.8176, 0.3901, 0.5317], ["O", 0.6646, 0.2361, 0.6799], ["La", 0.4163, 0.4763, 0.6001], ["O", 0.315, 0.0785, 0.5286], ["La", 0.0017, 0.5604, 0.168]]}, "run_times": ["r²SCAN and HSE06 on the channel's crystal in our DFT code (8 atoms): 296 s on 16 vCPUs (Intel Xeon).", "melt, quench and vibrations of the glass with PET-MAD, 6 runs (90 atoms): 1,531 to 1,682 s each on 4 vCPUs (AMD EPYC).", "r²SCAN relaxation of the glass in our DFT code, 6 runs (90 atoms): 115 to 492 s each on 16 vCPUs (AMD EPYC).", "levels of the glass in our DFT code, once with HSE06 and twice with dielectric-dependent PBE0, 6 runs (90 atoms): 257 to 524 s each on 16 vCPUs (AMD EPYC, Intel Xeon).", "melt and quench of the insulator on the channel with PET-MAD, 10 runs (250 atoms): 703 to 1,410 s each on 16 vCPUs (AMD EPYC, Intel Xeon).", "r²SCAN relaxation of the stack in our DFT code, 10 runs (250 atoms): 573 to 1,203 s each on 16 vCPUs (AMD EPYC, Intel Xeon)."]}